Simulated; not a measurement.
{"formula": "SrSnS3", "space_group": "Pnma", "property": "point defect", "of": {"defect": "Sn vacancy"}, "method": {"name": "r²SCAN supercell at one k-point, searched from several starting structures in PBEsol, corrected for its size, and set against HSE06's band edges", "program": "VASP 6.6.1, with our DFT code for the band edges and the permittivity, and pydefect 0.10.1 for the correction"}, "notes": ["Charges from +4 to −4 were calculated, in a supercell of 80 atoms whose images lie 11.4 Å apart. There, at one mean-value k-point, away from Γ, VASP relaxed 67 defect structures with PBEsol, and then, with r²SCAN, the best at each charge that the defect held. A relaxation stops, often at its first step in the second functional, once it is predicted to gain under 4 meV more in the first or 8 meV in the second, and that gain is counted. One that runs out of steps may have up to 50 meV left. The size correction (after Kumagai and Oba) uses a static permittivity of 14 to 20 by axis.", "The remaining notes are on the crystal's structure and ground state.", "The gap in r²SCAN is typically 20 to 30% too narrow, by our tests."], "caution": "Some of these results are doubtful; see the notes after them.", "structure": {"cell": {"a": 8.336, "b": 3.888, "c": 14.179}, "sites": [["Sr", "4c", 0.0754, 0.25, 0.1769], ["Sn", "4c", 0.3278, 0.25, 0.9422], ["S", "4c", 0.2039, 0.25, 0.785], ["S", "4c", 0.3472, 0.25, 0.5047], ["S", "4c", 0.4737, 0.25, 0.1043]], "relaxed_in": "r²SCAN", "starting_structure": "a calculated one from the Materials Project"}, "values": {"host_band_gap_eV": 1.61, "stable_charges": [3, 2, 0, -2], "transition_levels": [{"charges": "+3/+2", "above_valence_band_eV": 0.15, "below_conduction_band_eV": 1.46}, {"charges": "+2/0", "above_valence_band_eV": 0.84, "below_conduction_band_eV": 0.76}, {"charges": "0/-2", "above_valence_band_eV": 1.3, "below_conduction_band_eV": 0.31}], "formation_energy_with_fermi_level_at_valence_band_top_eV": {"+4": 0.77, "+3": 0.03, "+2": 0.18, "0": 1.86, "-1": 3.32, "-2": 4.47, "-3": 6.82, "-4": 8.35}, "formation_energy_with_fermi_level_in_mid_gap_eV": 1.78, "growth_for_these_energies": {"favours_the_defect": "most", "chemical_potentials_from_elements_at_0_K_eV": {"Sn": -1.16}, "in_equilibrium_with": ["solid SnS₂ from the Materials Project", "solid Sr₂SnS₄ (structure by analogy)", "solid Sr₂SnS₅ (structure by analogy)"]}, "opposite_growth": {"chemical_potentials_from_elements_at_0_K_eV": {"Sn": -0.48}, "in_equilibrium_with": ["solid SnS₂ from the Materials Project", "solid Sn₂S₃ from the Materials Project"], "adds_to_formation_energy_eV": 0.67}, "unpaired_electrons": {"+3": 1, "+2": 0, "0": 0, "-2": 0}}, "ground_state": {"method": "r²SCAN", "program": "our DFT code", "energy_above_hull_meV_per_atom": 4, "magnetic_order": "none"}, "notes_on_the_results": {"notes": ["Aligned by the mean electrostatic potential, HSE06's valence-band top lies 0.36 eV below r²SCAN's, and its conduction-band bottom 0.12 eV above r²SCAN's, whose gap is 1.12 eV with the supercell's settings. These values leave out spin–orbit coupling, which hardly changes the ground state's gap. Unless it is said below, a deep level stays put while those edges move, so its depth changes by that edge's shift.", "The level (+2/0) takes more than one electron at once (negative U), and there the charge +1 lies 0.19 eV higher with its electron self-trapped (and its self-interaction taken out). The level (0/−2) takes more than one electron at once (negative U), and there the charge −1 lies 0.15 eV higher.", "At a charge of −2, its 6 nearest S (at first 2.46 to 2.64 Å away) move by up to 0.6 Å outwards and 0.1 Å inwards, and two S have formed a bond of 2.08 Å. At a charge of 0, one S atom nearby moves 2.5 Å, into the empty site, and then has 2 S at 2.11 Å. At a charge of +2, one S atom nearby moves 2.4 Å, into the empty site, and then has 2 S at 2.10 Å, and 5 atoms have between them formed 3 S–S bonds of 2.07 to 2.10 Å. At a charge of +3, with one unpaired electron and 37% of the atoms' spin on one S, one S atom nearby moves 3.1 Å, into the empty site, and then has 2 S at 2.02 Å, and 5 atoms have between them formed 3 S–S bonds of 2.02 to 2.07 Å.", "At a charge of −4 it or the atoms near it can rearrange, but the best such structure that was found misses being stable by 0.66 eV where it comes nearest: its 6 nearest S (at first 2.46 to 2.64 Å away) move about 0.15 Å outwards.", "These energies put the crystal 4 meV per atom above its competing phases of other formulas, which is within the functional's error, so it is taken as level with them, which narrows the chemical potentials' range or fixes them.", "The following capture's numbers are only for information, and aren't settled, since one of its two states is never stable. At a charge of +1 the defect can capture a hole from the valence-band top, which frees 1.03 eV. The atoms then move, by 5.3 amu^½ Å in mass-weighted distance, and give 0.68 eV to phonons, so the emission peaks at 0.35 eV. Of that relaxation, 0.13 eV is the correction for the cell's size, mostly for the ions' polarisation beyond it. The motion and its forces are only those within the cell. By the forces that set off that motion, the phonons' mean energy is 19 meV, and so the Huang–Rhys factor is 36. That makes the band 0.27 eV wide at half its height in the cold, and 0.45 eV at 300 K. The two states' parabolas cross 0.04 eV up, which is the classical barrier to capture without light. Any error in HSE06's gap passes into these energies. This capture is at the level (+2/+1), 1.03 eV above the valence-band top and 0.58 eV below the conduction-band bottom. That isn't among the levels above, since the state at a charge of +1 misses being stable by 0.19 eV where it comes nearest. In that state the electron traps itself. 31% of its orbital is on one Sn, with 46% in all on four S nearby. The Sn's 4 bonds to S, of 2.38 to 2.47 Å, lengthen by between 0.07 and 0.26 Å. The Sn moves 0.32 Å relative to those neighbours.", "At a charge of −2 or above, the vacancy's holes can bond the anions around it in many ways. So further starting structures brought those anions together, or moved one towards the empty site. The most promising new structures, if any, were also relaxed in r²SCAN, and count where it finds them clearly lower. A still lower one isn't ruled out. That near the valence-band top, and at so high a charge, (+3/+2) may not lie in the gap at all, given the error of the correction for the cell's size.", "With the Fermi level at the valence-band top, the formation energy is 1.21 eV at a charge of +1. By these runs that charge is never stable.", "At a charge of +4, where it isn't stable, the last carriers may be the band's own, which only so small a cell holds near the defect. The size correction reaches 2.2 eV, so the energy at a charge of −4 is less sure. The level (+3/+2) lies inside r²SCAN's own valence band, and would leave the gap if it moved with that edge to HSE06's. Only the nearest neighbours are listed, so longer bonds may be left out."], "on_the_method": {"known_error": "This sort of defect wasn't checked systematically, but donors' levels deeper than 0.1 eV were 0.4 eV from measured ones on average, and anion vacancies' 0.6 eV; formation energies were 0.5 eV off for Schottky and Frenkel pairs, nearly all in halides, and a like calculation of neutral oxygen vacancies was 0.8 eV off."}}, "run_times": {"this_property": ["Our DFT code, r²SCAN single point (20 atoms, 24 k-points): 17 s on 4 vCPUs (AMD EPYC).", "Our DFT code, HSE06 single point with band energies (20 atoms, 32 k-points, bands at 4 k-points): 2.6 min on 32 vCPUs (AMD EPYC).", "Our DFT code, r²SCAN single point with band energies (20 atoms, 42 k-points, bands at 4 k-points): 23 s on 4 vCPUs (AMD EPYC).", "Our DFT code, r²SCAN DFPT Γ-point phonons, permittivity and Born charges with their ground state (20 atoms, 60 k-points, further k-points of its own for the field's response): 1.7 min on 16 vCPUs (AMD EPYC).", "pydefect, finite-size charge corrections, 73 runs: 2 to 7 s each on 4 vCPUs, summing to 3.1 min.", "Its runs, timed or not, include those on the perfect crystal, and any on an element, but not those behind its hull of competing phases."]}}